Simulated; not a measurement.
{"formula": "Cu2WO4", "space_group": "P-1", "property": "point defect", "of": {"defect": "Gd on Cu's site", "site": ["Cu", "2i", 0.2193, 0.7041, 0.4013]}, "method": {"name": "r²SCAN supercell at one k-point, searched from several starting structures in PBEsol, relaxed in VASP, given its energies by single points in our DFT code, corrected for its size, and set against HSE06's band edges, with the 4f electrons of Gd held in the core, as many as Gd³⁺ has, but only in VASP", "program": "VASP 6.6.1 for the supercells' structures, with our DFT code for their energies, our DFT code for the band edges and the permittivity, and pydefect 0.10.1 for the correction", "known_error": "This sort of defect wasn't checked systematically, but donors' levels deeper than 0.1 eV were 0.4 eV from measured ones on average, and anion vacancies' 0.6 eV; any level at which the 4f shell of Gd gains or loses an electron is missing, and so is any charge that needs one; formation energies were 0.5 eV off for Schottky and Frenkel pairs, nearly all in halides, and a like calculation of neutral oxygen vacancies was 0.8 eV off. All those tests but the oxygen vacancies' had VASP's energies for the supercells, and not our DFT code's. The cells weren't relaxed again in our DFT code, which would usually change the energies only slightly. A capture's relaxation and emission peak are more sensitive to that."}, "notes": ["Charges from +2 to 0 were calculated, in a supercell of 84 atoms whose images lie 10.1 Å apart. There, at one mean-value k-point, away from Γ, VASP relaxed ten defect structures with PBEsol, and then, with r²SCAN, the best at each charge that the defect held. A relaxation stops, often at its first step in the second functional, once it is predicted to gain under 4 meV more in the first or 8 meV in the second, and that gain is counted. One that runs out of steps may have up to 50 meV left. The size correction (after Kumagai and Oba) uses a static permittivity of 10.8 to 12.5 by axis. Of three sites it is on the one that is lowest at a charge of +2, by 0.20 and 0.50 eV in PBEsol. Its other charges were started only there, and on another site its levels may differ. Of the five sites that Cu has, only three were calculated.", "Only the nearest neighbours are listed, so longer bonds may be left out.", "The remaining notes are on the crystal's structure and ground state.", "r²SCAN binds monovalent Cu in oxides too weakly against divalent Cu and the metal, by about 0.1 eV for each Cu atom in our test against measurement. So it makes Cu₂O unstable against CuO and Cu, though the real one is stable.", "r²SCAN puts Cu's and Ag's filled d levels too high, so such a compound's gap is typically 0.8 to 1.5 eV too narrow, and can close."], "caution": "Some of these results are doubtful; see the notes after them.", "values": {"host_band_gap_eV": 2.34, "stable_charges": [2, 1, 0], "further_charges_may_be_stable": true, "transition_levels": [{"charges": "+2/+1", "above_valence_band_eV": 1.4, "below_conduction_band_eV": 0.94}, {"charges": "+1/0", "above_valence_band_eV": null, "below_conduction_band_eV": null}], "formation_energy_with_fermi_level_at_valence_band_top_eV": {"+2": 0.65, "+1": 2.05, "0": null}, "formation_energy_with_fermi_level_in_mid_gap_eV": 2.98, "growth_for_these_energies": {"favours_the_defect": "most", "chemical_potentials_from_elements_at_0_K_eV": {"Gd": -7.92, "Cu": 0.0}, "in_equilibrium_with": ["the phases into which the crystal would decompose, in its place", "elemental Cu", "solid Gd₂W₃O₁₂ from the Materials Project"]}, "unpaired_electrons_outside_4f_shells": {"+2": 0, "+1": 1}, "capture_of_a_carrier": {"charge_before": 1, "captures": "hole", "zero_phonon_line_eV": 1.4, "relaxation_energy_eV": 0.32, "mean_phonon_energy_meV": 70, "huang_rhys_factor": null, "classical_barrier_to_nonradiative_capture_eV": null, "emission_peak_if_radiative_eV": 1.08, "emission_width_at_300_K_eV": 0.38}}, "structure": {"cell": {"a": 5.861, "b": 7.89, "c": 8.142, "alpha": 110.19, "beta": 95.1, "gamma": 93}, "sites": [["Cu", "1a", 0, 0, 0], ["Cu", "1b", 0, 0, 0.5], ["Cu", "2i", 0.1283, 0.3617, 0.0481], ["Cu", "2i", 0.143, 0.2423, 0.3368], ["Cu", "2i", 0.2193, 0.7041, 0.4013], ["W", "2i", 0.3475, 0.638, 0.7747], ["W", "2i", 0.4913, 0.072, 0.8201], ["O", "2i", 0.1341, 0.6645, 0.6025], ["O", "2i", 0.1389, 0.5415, 0.8754], ["O", "2i", 0.2493, 0.0652, 0.6696], ["O", "2i", 0.2801, 0.8215, 0.2472], ["O", "2i", 0.2921, 0.9226, 0.9488], ["O", "2i", 0.4196, 0.2871, 0.0086], ["O", "2i", 0.4342, 0.1735, 0.2867], ["O", "2i", 0.489, 0.4536, 0.658]], "relaxed_in": "r²SCAN", "starting_structure": "a calculated one from the Materials Project"}, "ground_state": {"method": "r²SCAN", "program": "our DFT code", "energy_above_hull_meV_per_atom": 54, "magnetic_order": "none"}, "notes_on_the_results": {"notes": ["Aligned by the mean electrostatic potential, HSE06's valence-band top lies 0.76 eV below r²SCAN's, and its conduction-band bottom 0.28 eV above r²SCAN's, whose gap is 1.29 eV with the supercell's settings. These values leave out spin–orbit coupling, which narrows the ground state's gap by 0.05 eV. Unless it is said below, a deep level stays put while those edges move, so its depth changes by that edge's shift.", "The formation energies and levels are from single points in our DFT code with r²SCAN, at the same k-point, on the structures that VASP relaxed: the perfect cell's and the defect's at charges of +2, +1 and 0. The elements' energies are our DFT code's too, as the chemical potentials are. The structures, the spins, the orbitals that decide which states count, the band masses and the relaxation that follows a capture are VASP's. So are r²SCAN's own gap and band edges above. In our DFT code, Gd's seven 4f electrons are in the valence, with their spins parallel to any others.", "The level (+1/0) isn't given: a further electron may well be held like the one before it, but this method can't show how deeply. It isn't known whether the defect can turn negative.", "At a charge of +2, it has 4 O at 2.18 to 2.29 Å, where Cu had 3 O at 1.85 to 2.16 Å, and lies 0.8 Å off the site. At a charge of +1, with one unpaired electron and 66% of the atoms' spin on one W, it has 5 O at 2.20 to 2.65 Å, where Cu had 3 O at 1.85 to 2.16 Å, and lies 0.8 Å off the site.", "These energies put the crystal 54 meV per atom above its competing phases of other formulas, so it is taken as level with them, which narrows the chemical potentials' range or fixes them.", "At a charge of +1 the defect can capture a hole from the valence-band top, which frees 1.40 eV. The atoms then move, by 1.7 amu^½ Å in mass-weighted distance, and give 0.32 eV to phonons, so the emission peaks at 1.08 eV. Of that relaxation, 0.07 eV is the correction for the cell's size, mostly for the ions' polarisation beyond it. The motion and its forces are only those within the cell. By the forces that set off that motion, the phonons' mean energy is 70 meV. That makes the band 0.35 eV wide at half its height in the cold, and 0.38 eV at 300 K. The classical barrier to capture and the Huang–Rhys factor are too sensitive to the small forces that were left on the initial structure to be given. Any error in HSE06's gap passes into these energies. Stiff modes rule the phonons' mean energy, so a Huang–Rhys factor made from it would be a lower bound. This isn't the light of a transition within Gd's own d or f shells, which wasn't calculated. In our tests in GaN, this method's emission peaks were 0.15 to 0.9 eV too low.", "In VASP the 4f electrons of Gd are held in the core, so any band edge, level or trapping that they would bring is left out.", "These further numbers aren't settled. By r²SCAN's own states, at +2, +1 and 0, (+1/0) lies 0.14 eV inside the conduction band. A carrier in a wide orbital is counted from its band edge there, and moves with it from r²SCAN to HSE06. The energy of so spread an electron depends on the cell. At its one k-point, the perfect crystal's lowest empty level lies 0.05 eV above the conduction-band bottom.", "These numbers aren't settled, and are only for information. With the Fermi level at the valence-band top, the formation energy came out at 4.18 eV or less at a charge of 0. A bound isn't a run's energy, but that of the next charge with a weakly bound carrier added.", "O₂ is taken as no richer than at 1000 K and 1 bar, and all else is at 0 K. No growth is in equilibrium with so unstable a crystal. Its own atoms' chemical potentials are on average 0.05 eV higher than those that are used, and one element's may be several times that, which would shift the formation energies, but not the levels.", "The remaining notes are on the crystal's structure and ground state.", "Learned potentials relaxed some other structures of this formula and put them higher, and DFT didn't calculate them, so one may still be lower."]}, "run_times": {"this_property": ["Our DFT code, r²SCAN single point (28 atoms, 36 k-points): 11 s on 16 vCPUs (AMD EPYC).", "Our DFT code, r²SCAN single point, 4 runs (84 atoms, 1 k-point): from 38 s to 2.0 min (spin-polarised) on 4 vCPUs (Intel Xeon), summing to 5.5 min.", "Our DFT code, HSE06 single point with band energies (28 atoms, 48 k-points, bands at 4 k-points): 4.4 min on 32 vCPUs (AMD EPYC).", "Our DFT code, r²SCAN single point with band energies (28 atoms, 60 k-points, bands at 4 k-points): 11 s on 16 vCPUs (AMD EPYC).", "Our DFT code, r²SCAN DFPT Γ-point phonons, permittivity and Born charges with their ground state (28 atoms, 72 k-points, further k-points of its own for the field's response): 3.0 min on 16 vCPUs (AMD EPYC).", "pydefect, finite-size charge corrections, 9 runs: 2 to 3 s each on 4 vCPUs, summing to 22 s.", "Its runs, timed or not, include those on the perfect crystal, and any on an element, but not those behind its hull of competing phases."]}}